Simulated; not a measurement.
{"formula": "Na2CeYF8", "space_group": "I-4m2", "property": "orbital make-up of the electronic states", "method": {"name": "r²SCAN+U (U = 1 eV on Ce), with Löwdin's projections of the states", "program": "dft", "known_error": "We haven't tested it with a U on an f shell, and without a U another choice of orbitals often changes a share by 10 to 60% of itself, and typically moves a centre by 0.1 eV, or by 0.3 for an early metal's d and 0.7 for a metal's p."}, "notes": ["The DFT code projects the states on free atoms' orbitals, made orthogonal by Löwdin's method, and our own script averages over energy, so counts and shares are approximate.", "A shell's centre is the mean energy of the middle 80% of its filled states, over all its element's atoms, and its marks are the means around their 10% and 90% points. Its count includes its share of the bonds, so a formally empty shell has one too.", "What a shell has below the lowest energy that is counted, as in the 2s bands of N, O and F, is left out, so its count can be short.", "Energies are from the valence-band top, and states are counted down to −12 eV. A shell may have gaps between its marks, so its centre is a mean and needn't be a level. Weight in a distant band can pull a mark far out, and the centre too.", "The U lowers the filled states of the shell that it acts on and raises the empty ones, so these figures depend on its size.", "The shares of the highest filled and the lowest empty state are means over any states that are degenerate with them. Those within 0.3 eV can differ, since a flatter band nearby can outweigh that state.", "Most metals' empty p shells aren't projected on, so their neighbours' counts and shares take in part of that weight.", "The d shells of Ce and Y are wide enough to take in part of the neighbours' states, so their weight in the filled states can be too high.", "These states are calculated without spin–orbit coupling, which would split Ce 4f.", "The remaining notes are on the crystal's structure and ground state.", "In our tests on UO₂, CeO₂ and CeF₃, the gap in r²SCAN+U was about 1 to 3 eV too narrow (against the measured gaps in Chen and Kaltsoyannis, J. Phys. Chem. C 126, 11426, 2022; Lukens et al., Chemical Science, 2023; and Itoh et al., Journal of Luminescence, 2009).", "r²SCAN+U can choose the wrong magnetic order, or give one to a crystal that really has none."], "caution": "The crystal's structure or ground state is in some doubt; see the notes after the results.", "structure": {"cell": {"a": 5.507, "c": 10.979}, "sites": [["Na", "2a", 0, 0, 0], ["Na", "2c", 0, 0.5, 0.25], ["Ce", "2b", 0, 0, 0.5], ["Y", "2d", 0, 0.5, 0.75], ["F", "16j", 0.2363, 0.2588, 0.6287]], "relaxed_in": "r²SCAN+U (U = 1 eV on Ce)", "starting_structure": "a calculated one from the Alexandria database"}, "values": {"filled_shells": {"Ce 5d": {"electrons_per_atom": 0.9, "centre_eV": -6.46, "lower_mark_eV": -7.0, "upper_mark_eV": -5.4}, "Ce 4f": {"electrons_per_atom": 1.2, "centre_eV": -0.39, "lower_mark_eV": -4.9, "upper_mark_eV": 0.0}, "Y 4d": {"electrons_per_atom": 0.9, "centre_eV": -6.48, "lower_mark_eV": -6.9, "upper_mark_eV": -5.7}, "F 2p": {"electrons_per_atom": 5.6, "centre_eV": -5.64, "lower_mark_eV": -6.7, "upper_mark_eV": -4.7}}, "shares_within_0.3_eV_of_the_valence_band_top_percent": {"Ce 4f": 98, "F 2p": 2}, "shares_within_0.3_eV_of_the_conduction_band_bottom_percent": {"Ce 4f": 98, "F 2p": 1}, "shares_of_the_highest_filled_state_percent": {"Ce 4f": 98, "F 2p": 2}, "shares_of_the_lowest_empty_state_percent": {"Ce 4f": 96, "Y 4d": 2, "F 2p": 1}, "other_spins_edge_below_the_valence_band_top_eV": 4.37, "other_spins_edge_above_the_conduction_band_bottom_eV": 0.87, "top_and_bottom_have_opposite_spins": false}, "ground_state": {"method": "r²SCAN+U", "program": "dft", "energy_above_hull_meV_per_atom": 27, "magnetic_order": "ferromagnetic", "kind_of_order_is_decided_in_this_method": false}, "notes_on_the_results": {"notes": ["The remaining notes are on the crystal's structure and ground state.", "The magnetic order is undecided, since the lowest states are too close to rank with confidence.", "The electrons with a U may settle in several states, and this is the lowest that a search found in this cell."]}, "run_times": {"this_property": ["r²SCAN+U single point with density of states (12 atoms, 5×5×5 k-mesh, 11×11×11 k-mesh for the density of states, spin-polarised): 54 s on 16 vCPUs (Intel Xeon)."]}}